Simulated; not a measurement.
{"material": "amorphous Si₆₈Al₃₂ oxynitride with 49% N", "family": "silicate glasses and oxynitrides", "design": {"base": "Si", "second": "Al", "second_percent": 32, "third": null, "third_percent": 0, "fourth": null, "fourth_percent": 0, "nitrogen": 49}, "nominal_atomic_percent": {"Al": 12.91, "N": 29.23, "O": 30.42, "Si": 27.44}, "method": "One cell of this glass, which learned potentials quenched from the melt and DFT then relaxed. One cell's values scatter about the glass's. Springs kept the hot anions from pairing. So fast a quench leaves more disorder than a real glass has, and the composition may really crystallise or unmix. VASP then calculated the cells in r²SCAN+rVV10 at one k-point, without spin. A cell counts as relaxed if no force is over 0.15 eV/Å. A learned potential proposes how the ions follow a strain or a field, and directions in which it slides are pinned. That can leave one cell's modulus a fifth too high. The moduli are Voigt's averages, an upper bound. Neighbours are counted within 1.32 times the cation's usual distance to its three nearest anions, and their means are over the cations. The mean bond length averages each kind of bond's median. The formation energy is from the elements' crystals and molecules, whose runs had their own cutoff and k-meshes, with no correction. The electrons' responses are plain r²SCAN's. The spectrum is of independent electrons on a finer mesh, with the empty bands raised by HSE06's shift. Tauc's line is fitted where α is 30,000 to 200,000 per cm, and no gap is given where it ends well below the cells' lowest transitions. The index is at 633 nm, from ε∞ in a finite field, with that spectrum's dispersion.", "check_against_measurements": {"summary": "Against measurements on dense films and bulk glasses of oxides and oxynitrides, this method's mean error, and its root-mean-square error in a change, were: density 1% low and 5% (45 cases); Young's modulus 18% low and 21% (29 cases); index 1% high and 3% (34 cases); dielectric constant κ 3% low and 37% (76 cases); Tauc gap 13% low and 23% (31 cases, and 1 with no value). Over amorphous materials of all sorts, they were 1% high and 2% for 50 bond lengths, and 1% high and 13% for 53 coordination numbers. No formation energy or thermal conductivity was compared.", "properties": {"density": {"bar": "met", "least_change_taken_as_resolved": "12%"}, "Young's modulus": {"bar": "missed, with an error in a change of 21% (23% among films), against a bar of 11% and 64% for predicting no change", "least_change_taken_as_resolved": "26%"}, "refractive index": {"bar": "missed, with an error in a change of 4.1% among films, against a bar of 3.5% and 19% for predicting no change", "least_change_taken_as_resolved": "7%"}, "dielectric constant κ": {"bar": "missed, with an error in a change of 37% (45% among films), against a bar of 15% and 90% for predicting no change", "least_change_taken_as_resolved": "45%"}, "Tauc gap": {"bar": "missed, with an error in a change of 23%, against a bar of 9% and 39% for predicting no change", "least_change_taken_as_resolved": "26%"}, "mean bond length": {"bar": "missed, with an error in a change of 2.7% among films, against a bar of 2% and 22% for predicting no change", "least_change_taken_as_resolved": "4%"}, "mean coordination number": {"bar": "missed, with an error in a change of 13% (15% among films), against a bar of 10% and 69% for predicting no change", "least_change_taken_as_resolved": "17%"}}}, "atoms_in_the_cell": {"Al": 13, "N": 29, "O": 30, "Si": 27}, "density_g_per_cm3": 2.827, "youngs_modulus_gpa": 159.998, "mean_coordination": 4.075, "mean_bond_length_angstrom": 1.749, "formation_energy_ev_per_atom": -2.018, "bulk_modulus_gpa": 108.735, "shear_modulus_gpa": 63.757, "failures": [], "structure_from_the_learned_potential": {"cubic_cell_side_angstrom": 10.558, "positions_angstrom": {"Al": [[8.511, 0.087, 3.624], [7.263, 7.795, 2.875], [0.1, 1.078, 5.866], [5.552, 0.269, 5.989], [9.913, 6.813, 1.41], [10.019, 0.944, 9.376], [7.227, 5.261, 9.095], [6.904, 10.373, 8.965], [3.911, 8.08, 6.384], [9.049, 2.995, 5.043], [2.523, 8.063, 1.54], [3.257, 0.331, 1.101], [9.552, 9.372, 7.747]], "N": [[7.362, 0.759, 2.25], [0.299, 2.813, 5.406], [3.795, 9.139, 0.416], [2.034, 7.928, 9.42], [0.564, 5.873, 2.578], [3.018, 6.315, 1.57], [10.048, 8.182, 6.355], [0.467, 5.545, 5.323], [3.842, 2.838, 8.512], [4.873, 3.411, 5.674], [5.977, 4.424, 8.126], [2.591, 4.244, 3.914], [5.597, 8.406, 2.551], [9.629, 0.697, 7.514], [6.949, 0.064, 7.098], [4.207, 9.641, 5.175], [3.37, 5.58, 9.13], [4.888, 2.806, 2.704], [9.804, 7.202, 10.043], [8.925, 1.045, 5.062], [2.475, 3.902, 1.087], [4.84, 4.342, 0.191], [4.682, 0.089, 2.294], [3.917, 1.079, 6.836], [0.641, 6.039, 7.977], [2.338, 7.256, 6.707], [9.049, 4.203, 3.644], [7.737, 2.798, 6.462], [0.706, 8.648, 1.175]], "O": [[10.14, 10.225, 3.149], [2.413, 3.778, 6.56], [7.016, 5.1, 5.816], [6.998, 6.748, 9.886], [6.036, 1.016, 4.478], [8.852, 5.386, 1.256], [1.662, 0.561, 1.629], [4.99, 6.925, 5.738], [7.505, 7.516, 6.059], [8.033, 1.03, 9.834], [7.994, 9.013, 4.122], [9.274, 7.002, 3.982], [1.512, 0.038, 5.772], [6.587, 9.25, 0.064], [8.341, 7.954, 1.409], [0.613, 2.217, 9.811], [3.188, 1.67, 4.45], [2.796, 0.099, 9.126], [8.143, 2.926, 1.105], [2.885, 8.756, 3.091], [8.842, 4.87, 8.796], [9.744, 0.535, 0.791], [3.88, 1.755, 0.352], [6.735, 6.422, 3.735], [0.064, 9.71, 9.206], [5.344, 0.538, 9.232], [10.547, 3.211, 1.654], [4.269, 8.693, 8.05], [0.551, 4.829, 10.235], [8.179, 8.976, 8.926]], "Si": [[3.711, 2.861, 6.814], [9.1, 3.964, 1.956], [8.225, 1.318, 0.902], [4.372, 9.241, 3.447], [10.078, 5.561, 3.913], [5.366, 9.322, 1.16], [3.962, 3.142, 4.156], [7.951, 7.973, 10.282], [1.395, 4.053, 5.31], [0.895, 3.376, 0.332], [5.821, 1.262, 2.905], [10.151, 5.664, 9.215], [0.523, 8.386, 10.052], [8.787, 7.991, 5.212], [3.997, 1.141, 8.655], [2.231, 6.593, 8.298], [3.316, 9.081, 9.292], [0.32, 10.265, 1.765], [3.02, 0.41, 5.493], [6.451, 6.497, 5.297], [0.678, 6.845, 6.442], [3.384, 5.333, 0.278], [2.081, 5.13, 2.481], [6.4, 3.816, 6.518], [4.574, 4.265, 9.028], [4.131, 3.11, 1.161], [8.15, 1.154, 6.616]]}}, "structure_relaxed_by_dft": {"cubic_cell_side_angstrom": 10.543, "positions_angstrom": {"Al": [[8.493, 0.089, 3.624], [7.257, 7.781, 2.861], [0.1, 1.074, 5.862], [5.542, 0.272, 5.986], [9.894, 6.815, 1.413], [10.021, 0.941, 9.36], [7.226, 5.254, 9.087], [6.893, 10.357, 8.951], [3.913, 8.068, 6.374], [9.037, 2.993, 5.045], [2.515, 8.059, 1.546], [3.257, 0.337, 1.081], [9.54, 9.359, 7.732]], "N": [[7.351, 0.755, 2.24], [0.301, 2.809, 5.406], [3.792, 9.124, 0.417], [2.034, 7.914, 9.406], [0.557, 5.864, 2.566], [3.007, 6.317, 1.563], [10.032, 8.183, 6.333], [0.462, 5.542, 5.31], [3.848, 2.84, 8.503], [4.861, 3.394, 5.679], [5.978, 4.419, 8.119], [2.585, 4.244, 3.917], [5.582, 8.382, 2.556], [9.622, 0.698, 7.509], [6.941, 0.053, 7.087], [4.203, 9.63, 5.171], [3.37, 5.581, 9.117], [4.883, 2.802, 2.707], [9.787, 7.186, 10.027], [8.919, 1.043, 5.062], [2.477, 3.895, 1.099], [4.838, 4.343, 0.197], [4.671, 0.09, 2.295], [3.898, 1.068, 6.842], [0.635, 6.044, 7.957], [2.337, 7.251, 6.686], [9.023, 4.191, 3.638], [7.729, 2.793, 6.462], [0.706, 8.634, 1.174]], "O": [[10.111, 10.202, 3.132], [2.406, 3.789, 6.567], [6.995, 5.076, 5.787], [6.976, 6.743, 9.868], [6.036, 1.007, 4.478], [8.831, 5.389, 1.252], [1.666, 0.561, 1.626], [4.98, 6.92, 5.692], [7.499, 7.484, 6.042], [8.019, 1.031, 9.809], [7.965, 9.002, 4.115], [9.262, 7.002, 3.953], [1.502, 0.026, 5.755], [6.578, 9.234, 0.07], [8.334, 7.954, 1.403], [0.634, 2.21, 9.799], [3.18, 1.67, 4.455], [2.78, 0.106, 9.136], [8.119, 2.925, 1.082], [2.87, 8.74, 3.102], [8.836, 4.847, 8.791], [9.734, 0.533, 0.773], [3.897, 1.758, 0.343], [6.742, 6.394, 3.706], [0.068, 9.696, 9.197], [5.33, 0.513, 9.232], [10.517, 3.202, 1.645], [4.263, 8.68, 8.036], [0.575, 4.829, 10.221], [8.172, 8.967, 8.915]], "Si": [[3.692, 2.854, 6.813], [9.07, 3.96, 1.947], [8.212, 1.314, 0.891], [4.362, 9.222, 3.451], [10.055, 5.55, 3.9], [5.357, 9.305, 1.173], [3.957, 3.14, 4.157], [7.933, 7.967, 10.266], [1.389, 4.053, 5.31], [0.906, 3.373, 0.338], [5.814, 1.261, 2.907], [10.147, 5.651, 9.2], [0.524, 8.367, 10.033], [8.776, 7.981, 5.194], [3.988, 1.15, 8.673], [2.23, 6.588, 8.278], [3.312, 9.068, 9.281], [0.32, 10.249, 1.757], [3.013, 0.404, 5.491], [6.443, 6.473, 5.266], [0.68, 6.846, 6.421], [3.381, 5.331, 0.278], [2.082, 5.135, 2.485], [6.393, 3.804, 6.521], [4.575, 4.273, 9.02], [4.136, 3.112, 1.165], [8.14, 1.149, 6.616]]}}, "run_times": ["melt and quench on the learned potential PET-MAD-S 1.6 (with VASP's single points, to correct its pressure), 6 runs (97 to 99 atoms): 4,753 to 5,066 s each on 4 vCPUs (AMD EPYC).", "r²SCAN+rVV10 relaxation in VASP, 6 runs (97 to 99 atoms): 176 to 329 s each on 16 vCPUs (AMD EPYC, Intel Xeon).", "r²SCAN response to a field in VASP, 4 runs (97 to 99 atoms): 498 to 886 s each on 16 vCPUs (AMD EPYC, Intel Xeon).", "r²SCAN+rVV10 force constants in VASP, 4 runs (97 to 99 atoms): 379 to 539 s each on 16 vCPUs (Intel Xeon).", "r²SCAN+rVV10 elastic constants in VASP, 6 runs (97 to 99 atoms): 579 to 1,111 s each on 16 vCPUs (AMD EPYC, Intel Xeon).", "HSE06 levels in VASP, 4 runs (97 to 99 atoms): 62 to 127 s each on 16 vCPUs (AMD EPYC, Intel Xeon).", "r²SCAN optical spectrum in VASP, 4 runs (97 to 99 atoms): 358 to 526 s each on 16 vCPUs (AMD EPYC)."]}